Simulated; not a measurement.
{"formula": "Ba4RhO6", "space_group": "R-3c", "property": "magnetic ground state among collinear orders", "method": {"name": "r²SCAN", "program": "dft", "known_error": "On insulators without a U in our tests, it told rightly whether a magnet has a net moment or is an antiferromagnet in 124 of 135, missed measured ordered moments by 0.4 μB on average, and gave an order to 9 of 22 that really have none. Its competing phases and elements may have used one too. Put on one zero, their energies agreed within 0.13 meV per atom in nine of ten, but about one magnetic run in fifty ended in another state."}, "notes": ["The moments are spins alone, and a site's is that within a sphere whose radius is about 0.4 of its atom's shortest bond. That holds only a third to three quarters of a 4d or 5d ion's spin."], "caution": "Some of these results are doubtful; see the notes after them.", "structure": {"cell": {"a": 10.223, "c": 12.652}, "sites": [["Ba", "6a", 0, 0, 0.25], ["Ba", "18e", 0.3691, 0, 0.25], ["Rh", "6b", 0, 0, 0], ["O", "36f", 0.0219, 0.176, 0.4064]], "relaxed_in": "r²SCAN", "starting_structure": "a calculated one from the Alexandria database"}, "values": {"magnetic_order": "antiferromagnetic", "kind_of_order_is_decided_in_this_method": true, "net_moment_μB_per_formula_unit": 0.0, "site_moments_μB": {"Rh": [0.51, -0.51], "O": [0.08, -0.08, 0.0]}, "list_of_orders": [{"order": "the ground state's order (spins opposed in none of the Rh–Rh pairs at 6.26 Å and all at 6.28 Å)", "energy_meV_per_magnetic_atom": -1.5}, {"order": "parallel spins", "energy_meV_per_magnetic_atom": 0}, {"order": "spins opposed in half of the Rh–Rh pairs at 6.26 Å and all at 6.28 Å", "energy_meV_per_magnetic_atom": 0.1}, {"order": "spins opposed in all of the Rh–Rh pairs at 6.26 Å and all at 6.28 Å", "energy_meV_per_magnetic_atom": 1.1}]}, "ground_state": {"method": "r²SCAN", "program": "dft", "energy_above_hull_meV_per_atom": 0}, "notes_on_the_results": {"notes": ["By their coarse meshes of k-points, the list's energies can be several meV off.", "Spins are opposed in 1/3 of the Rh–Rh pairs at 6.27 Å and in all at 6.33 Å. The spins form alternating (012) layers, 5.1 Å apart. With its spins parallel, the net moment is 1.00 μB per formula unit, which counts the spin outside the spheres too.", "This is the lowest state found from 15 collinear starts. The list's distances and energies, per Rh, are from rougher runs with fewer k-points, on one structure close to the final one. With the two compared states relaxed and with the full k-points, this state lies 1.5 meV per Rh below parallel spins. The list leaves out further states, from +1.2 up.", "The starting structure's symmetry leaves electrons in a partly filled degenerate level, so strains that split it were tried too, and led to this state. Parallel spins weren't found with the same distortion, so the small difference between the two may hold more than a coupling of the spins.", "A distortion to a lower symmetry strains the crystal by up to 0.5% and shifts atoms by up to 0.05 Å, which is averaged out in the structure that is given. Before that averaging, Rh has 6 O (2 at 2.04, 2 at 2.05 and 2 at 2.12 Å).", "Without a U, the gap in r²SCAN of a compound with moments on an open d shell can be several times too narrow.", "The ground state leaves out spin–orbit coupling, which is strong on Rh, and can change or remove the moments, and with them the order and any gap."]}}